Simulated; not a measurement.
{"formula": "Tl2NiPtO6", "space_group": "C2/m", "property": "Bader charges", "method": {"name": "r²SCAN+U (U = 2.4 eV on Ni), with Bader's analysis of the density", "program": "our DFT code", "known_error": "In our tests on over 100 crystals, our DFT code's and VASP's mean charges of an element differed by 0.01 e in the median, and by about 0.3 e at most, in perchlorates, where our DFT code's match a calculation with all the electrons."}, "notes": ["A Bader charge is not an oxidation state: in a salt it's usually smaller, and in an alloy it also counts how the atoms share the space.", "Our own script averages the atoms' charges, and gives any maximum of the density on a bond between two like atoms of a non-metal or metalloid to those atoms.", "Electrons between the atoms, as in an electride, count as an atom's unless the density has a maximum there.", "The values leave out spin–orbit coupling.", "The remaining notes are on the crystal's structure and ground state.", "r²SCAN+U can choose the wrong magnetic order, or give one to a crystal that really has none."], "caution": "The crystal's structure or ground state is in some doubt; see the notes after the results.", "values": {"mean_charges_e": {"Tl": 1.56, "Ni": 1.38, "Pt": 1.65, "O": -1.02}, "mean_basin_volumes_Å3": {"Tl": 15.9, "Ni": 8.7, "Pt": 12.0, "O": 10.9}}, "structure": {"cell": {"a": 9.549, "b": 5.468, "c": 5.386, "beta": 122.9}, "sites": [["Tl", "4i", 0.2537, 0, 0.7771], ["Ni", "2a", 0, 0, 0], ["Pt", "2d", 0, 0.5, 0.5], ["O", "4i", 0.2592, 0, 0.3858], ["O", "8j", 0.0733, 0.2527, 0.8197]], "relaxed_in": "r²SCAN+U (U = 2.4 eV on Ni)", "starting_structure": "a calculated one from the Alexandria database"}, "ground_state": {"method": "r²SCAN+U", "program": "our DFT code", "energy_above_hull_meV_per_atom": 88, "magnetic_order": "antiferromagnetic"}, "notes_on_the_results": {"notes": ["The remaining notes are on the crystal's structure and ground state.", "The crystal comes out as a metal with its U, which suits insulators: a U favours moments, and an order of charges or orbitals that would open a gap can be missed."]}, "run_times": {"this_property": ["Our DFT code, r²SCAN+U single point with Bader charges (20 atoms, 405 k-points, spin-polarised): 70 s on 16 vCPUs (AMD EPYC)."]}}